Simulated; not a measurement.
{"formula": "TiTaS3", "space_group": "P2_1/m", "property": "electric field gradients and quadrupole couplings", "method": {"name": "r²SCAN", "program": "dft", "known_error": "In our tests on 74 crystals, 83 quadrupole couplings of various elements lay typically 10% from the measured ones, and within 25% four times in five, though small ones can be far off."}, "notes": ["The gradients are for atoms at rest. Vzz is the tensor's principal value of largest size. A coupling is the size of eQVzz/h, for the isotope's tabulated quadrupole moment Q (Stone, IAEA, INDC(NDS)-0833, 2021). A site's number counts its element's sites in the structure's order.", "Spin–orbit coupling is left out, which can move the gradients at and beside Ta. In our tests it moved some heavy elements' by next to nothing, and Bi's in Bi₂Se₃ by over half."], "caution": "Some of these results are doubtful; see the notes after them.", "values": {"sites": {"Ti": {"Vzz_1e21_V_per_m2": -3.42, "asymmetry": 0.31, "Vzz_axis": "at 61° to its shortest bond (to S)", "isotope": "49Ti", "quadrupole_coupling_size_MHz": 20.4, "highest_NQR_line_MHz": 4.33}, "Ta": {"Vzz_1e21_V_per_m2": 11.1, "asymmetry": 0.94, "isotope": "181Ta", "quadrupole_coupling_size_MHz": 852, "highest_NQR_line_MHz": 165}, "S1": {"Vzz_1e21_V_per_m2": -2.73, "asymmetry": 0.66, "isotope": "33S", "quadrupole_coupling_size_MHz": 4.58, "highest_NQR_line_MHz": 2.45}, "S2": {"Vzz_1e21_V_per_m2": -1.4, "asymmetry": 0.17, "isotope": "33S", "quadrupole_coupling_size_MHz": 2.35, "highest_NQR_line_MHz": 1.18}, "S3": {"Vzz_1e21_V_per_m2": 1.92, "asymmetry": 0.45, "isotope": "33S", "quadrupole_coupling_size_MHz": 3.23, "highest_NQR_line_MHz": 1.67}}}, "structure": {"cell": {"a": 6.146, "b": 3.354, "c": 8.853, "beta": 103.88}, "sites": [["Ti", "2e", 0.2234, 0.25, 0.4951], ["Ta", "2e", 0.3774, 0.25, 0.8608], ["S", "2e", 0.5291, 0.25, 0.3365], ["S", "2e", 0.7669, 0.25, 0.9909], ["S", "2e", 0.9874, 0.25, 0.6762]], "relaxed_in": "r²SCAN", "starting_structure": "a calculated one from the Alexandria database"}, "ground_state": {"method": "r²SCAN", "program": "dft", "energy_above_hull_meV_per_atom": 106, "magnetic_order": "none"}, "notes_on_the_results": {"notes": ["At Ta, S1, S2 and S3, a coarser mesh of k-points may change the gradient by up to a quarter, or by 0.04 × 10²¹ V/m² where it is small.", "Where the asymmetry is near 1, Vzz's sign and axis say little."]}, "run_times": {"this_property": ["r²SCAN single point with electric field gradients, 2 runs (10 atoms): 20 s (1,056 k-points) and 27 s (2,240 k-points) on 16 vCPUs (AMD EPYC)."]}}